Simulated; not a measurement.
{"series": "Core levels after adsorption of AlEt3 on monoclinic HfO₂(-111)", "what_changes": "how the surface is ended", "about": "These values are gathered from the members' own records, and the series may have further members that aren't given here. A pair of members is compared in the methods that have both. The methods disagree on it if two put it in opposite orders, each by more than any stated margin, and it's otherwise too close to tell if one is within that margin. Signs are counted likewise. A percentage is null where the mean size is within the margin. Agreement between methods doesn't show that they're right.", "quantities": [{"quantity": "Al 2p3/2 binding energy from the clean face's vacuum level, in eV", "methods_and_checks": ["Plane-wave PAW DFT in VASP 6.6.1, as the difference of total energies with and without a core hole, corrected on a surface for the hole's periodic images. Each functional takes the same structure, which r²SCAN+rVV10 in our DFT code relaxed, mostly from a learned potential's proposal. Each element's binding energies are tied to one measured line, so the functionals' agreement on their size shows little, and it's their changes between members that test them. The runs have a frozen core, and on our test molecules r²SCAN's 2p shifts of Al, Si, P and S were on average 6 to 7% larger than all-electron PySCF's, by up to 0.6 eV, and some metals' were off by as large a share or more. A small shift whose initial- and final-state parts nearly cancel can be off by a larger one. A member with unlike atoms of an element gives the sort that its note names. Unless the quantity names an element, that atom can be of another element from one member to the next, as the one that binds comes first. Outside metals each face has its own zero, its vacuum level, so a change of binding energy between faces includes that of their potentials, and spectra wouldn't show it as it stands. Members can differ in their site and coverage, and their own records have the known errors."], "members": [{"member": "bare monoclinic HfO₂(-111)", "note": "2p3/2 of Al in AlEt3, bonded to 3 C, and to O of the surface; its sort is unchecked against measurements", "r²SCAN": 77.38, "HSE06": 77.31, "PBEsol": 77.3}, {"member": "fluorinated monoclinic HfO₂(-111), with 18.3 F per nm²", "note": "2p3/2 of Al in AlEt3, bonded to 2 C, and to F of the surface; its own record has a doubt; its sort is unchecked against measurements", "r²SCAN": 80.14, "HSE06": 80.2, "PBEsol": 79.96}, {"member": "hydroxylated monoclinic HfO₂(-111), with 2.3 terminal OH and 2.3 bridging OH per nm²", "note": "2p3/2 of Al in AlEt3, bonded to 3 C, and to O of the surface; its sort is unchecked against measurements", "r²SCAN": 77.33, "HSE06": 77.27, "PBEsol": 77.24}], "agreement": {"margin": 0.1, "all methods": {"on_each_member's_sign": {"agree": 3, "disagree": 0}, "on_each_pair's_order": {"agree": 2, "disagree": 0, "too_close_to_tell": 1}}, "HSE06 against r²SCAN": {"on_each_member's_sign": {"agree": 3, "disagree": 0}, "on_each_pair's_order": {"agree": 2, "disagree": 0, "too_close_to_tell": 1}, "mean_difference": -0.0233, "mean_absolute_difference_as_percent_of_the_mean_size": 0.1, "mean_absolute_difference_in_changes_between_members_as_percent_of_their_mean_size": 4.6}, "PBEsol against r²SCAN": {"on_each_member's_sign": {"agree": 3, "disagree": 0}, "on_each_pair's_order": {"agree": 2, "disagree": 0, "too_close_to_tell": 1}, "mean_difference": -0.117, "mean_absolute_difference_as_percent_of_the_mean_size": 0.1, "mean_absolute_difference_in_changes_between_members_as_percent_of_their_mean_size": 3.6}}}, {"quantity": "shift from free AlEt3's Al bonded to 3 C, in eV", "methods_and_checks": ["Plane-wave PAW DFT in VASP 6.6.1, as the difference of total energies with and without a core hole, corrected on a surface for the hole's periodic images. Each functional takes the same structure, which r²SCAN+rVV10 in our DFT code relaxed, mostly from a learned potential's proposal. Each element's binding energies are tied to one measured line, so the functionals' agreement on their size shows little, and it's their changes between members that test them. The runs have a frozen core, and on our test molecules r²SCAN's 2p shifts of Al, Si, P and S were on average 6 to 7% larger than all-electron PySCF's, by up to 0.6 eV, and some metals' were off by as large a share or more. A small shift whose initial- and final-state parts nearly cancel can be off by a larger one. A member with unlike atoms of an element gives the sort that its note names. Unless the quantity names an element, that atom can be of another element from one member to the next, as the one that binds comes first. Outside metals each face has its own zero, its vacuum level, so a change of binding energy between faces includes that of their potentials, and spectra wouldn't show it as it stands. Members can differ in their site and coverage, and their own records have the known errors."], "members": [{"member": "bare monoclinic HfO₂(-111)", "note": "2p3/2 of Al in AlEt3, bonded to 3 C, and to O of the surface; counted from free AlEt3's Al bonded to 3 C; its sort is unchecked against measurements", "r²SCAN": -1.52, "HSE06": -1.57, "PBEsol": -1.57}, {"member": "fluorinated monoclinic HfO₂(-111), with 18.3 F per nm²", "note": "2p3/2 of Al in AlEt3, bonded to 2 C, and to F of the surface; counted from free AlEt3's Al bonded to 3 C; its own record has a doubt; its sort is unchecked against measurements", "r²SCAN": 1.23, "HSE06": 1.32, "PBEsol": 1.08}, {"member": "hydroxylated monoclinic HfO₂(-111), with 2.3 terminal OH and 2.3 bridging OH per nm²", "note": "2p3/2 of Al in AlEt3, bonded to 3 C, and to O of the surface; counted from free AlEt3's Al bonded to 3 C; its sort is unchecked against measurements", "r²SCAN": -1.57, "HSE06": -1.6, "PBEsol": -1.64}], "agreement": {"margin": 0.1, "all methods": {"on_each_member's_sign": {"agree": 3, "disagree": 0}, "on_each_pair's_order": {"agree": 2, "disagree": 0, "too_close_to_tell": 1}}, "HSE06 against r²SCAN": {"on_each_member's_sign": {"agree": 3, "disagree": 0}, "on_each_pair's_order": {"agree": 2, "disagree": 0, "too_close_to_tell": 1}, "mean_difference": 0.00333, "mean_absolute_difference_as_percent_of_the_mean_size": 3.9, "mean_absolute_difference_in_changes_between_members_as_percent_of_their_mean_size": 5.0}, "PBEsol against r²SCAN": {"on_each_member's_sign": {"agree": 3, "disagree": 0}, "on_each_pair's_order": {"agree": 2, "disagree": 0, "too_close_to_tell": 1}, "mean_difference": -0.09, "mean_absolute_difference_as_percent_of_the_mean_size": 6.2, "mean_absolute_difference_in_changes_between_members_as_percent_of_their_mean_size": 3.6}}}, {"quantity": "C 1s binding energy from the clean face's vacuum level, in eV", "methods_and_checks": ["Plane-wave PAW DFT in VASP 6.6.1, as the difference of total energies with and without a core hole, corrected on a surface for the hole's periodic images. Each functional takes the same structure, which r²SCAN+rVV10 in our DFT code relaxed, mostly from a learned potential's proposal. Each element's binding energies are tied to one measured line, so the functionals' agreement on their size shows little, and it's their changes between members that test them. The runs have a frozen core, and on our test molecules r²SCAN's 2p shifts of Al, Si, P and S were on average 6 to 7% larger than all-electron PySCF's, by up to 0.6 eV, and some metals' were off by as large a share or more. A small shift whose initial- and final-state parts nearly cancel can be off by a larger one. A member with unlike atoms of an element gives the sort that its note names. Unless the quantity names an element, that atom can be of another element from one member to the next, as the one that binds comes first. Outside metals each face has its own zero, its vacuum level, so a change of binding energy between faces includes that of their potentials, and spectra wouldn't show it as it stands. Members can differ in their site and coverage, and their own records have the known errors."], "members": [{"member": "bare monoclinic HfO₂(-111)", "note": "1s of C in AlEt3, bonded to 2 H, C and Al, and to Hf of the surface; its sort is unchecked against measurements", "r²SCAN": 288.76, "HSE06": 288.79, "PBEsol": 288.87}, {"member": "fluorinated monoclinic HfO₂(-111), with 18.3 F per nm²", "note": "1s of C in AlEt3, bonded to 2 H and C, and to Hf of the surface; its own record has a doubt; its sort is unchecked against measurements", "r²SCAN": 290.26, "HSE06": 290.37, "PBEsol": 290.26}, {"member": "hydroxylated monoclinic HfO₂(-111), with 2.3 terminal OH and 2.3 bridging OH per nm²", "note": "1s of C in AlEt3, bonded to 2 H, C and Al, and to Hf of the surface; its sort is unchecked against measurements", "r²SCAN": 288.67, "HSE06": 288.72, "PBEsol": 288.76}], "agreement": {"margin": 0.1, "all methods": {"on_each_member's_sign": {"agree": 3, "disagree": 0}, "on_each_pair's_order": {"agree": 2, "disagree": 0, "too_close_to_tell": 1}}, "HSE06 against r²SCAN": {"on_each_member's_sign": {"agree": 3, "disagree": 0}, "on_each_pair's_order": {"agree": 2, "disagree": 0, "too_close_to_tell": 1}, "mean_difference": 0.0633, "mean_absolute_difference_as_percent_of_the_mean_size": 0.0, "mean_absolute_difference_in_changes_between_members_as_percent_of_their_mean_size": 5.0}, "PBEsol against r²SCAN": {"on_each_member's_sign": {"agree": 3, "disagree": 0}, "on_each_pair's_order": {"agree": 2, "disagree": 0, "too_close_to_tell": 1}, "mean_difference": 0.0667, "mean_absolute_difference_as_percent_of_the_mean_size": 0.0, "mean_absolute_difference_in_changes_between_members_as_percent_of_their_mean_size": 6.9}}}, {"quantity": "shift from free AlEt3's C bonded to 2 H, C and Al, in eV", "methods_and_checks": ["Plane-wave PAW DFT in VASP 6.6.1, as the difference of total energies with and without a core hole, corrected on a surface for the hole's periodic images. Each functional takes the same structure, which r²SCAN+rVV10 in our DFT code relaxed, mostly from a learned potential's proposal. Each element's binding energies are tied to one measured line, so the functionals' agreement on their size shows little, and it's their changes between members that test them. The runs have a frozen core, and on our test molecules r²SCAN's 2p shifts of Al, Si, P and S were on average 6 to 7% larger than all-electron PySCF's, by up to 0.6 eV, and some metals' were off by as large a share or more. A small shift whose initial- and final-state parts nearly cancel can be off by a larger one. A member with unlike atoms of an element gives the sort that its note names. Unless the quantity names an element, that atom can be of another element from one member to the next, as the one that binds comes first. Outside metals each face has its own zero, its vacuum level, so a change of binding energy between faces includes that of their potentials, and spectra wouldn't show it as it stands. Members can differ in their site and coverage, and their own records have the known errors."], "members": [{"member": "bare monoclinic HfO₂(-111)", "note": "1s of C in AlEt3, bonded to 2 H, C and Al, and to Hf of the surface; counted from free AlEt3's C bonded to 2 H, C and Al; its sort is unchecked against measurements", "r²SCAN": -0.61, "HSE06": -0.61, "PBEsol": -0.61}, {"member": "fluorinated monoclinic HfO₂(-111), with 18.3 F per nm²", "note": "1s of C in AlEt3, bonded to 2 H and C, and to Hf of the surface; counted from free AlEt3's C bonded to 2 H, C and Al; its own record has a doubt; its sort is unchecked against measurements", "r²SCAN": 0.9, "HSE06": 0.98, "PBEsol": 0.79}, {"member": "hydroxylated monoclinic HfO₂(-111), with 2.3 terminal OH and 2.3 bridging OH per nm²", "note": "1s of C in AlEt3, bonded to 2 H, C and Al, and to Hf of the surface; counted from free AlEt3's C bonded to 2 H, C and Al; its sort is unchecked against measurements", "r²SCAN": -0.69, "HSE06": -0.68, "PBEsol": -0.72}], "agreement": {"margin": 0.1, "all methods": {"on_each_member's_sign": {"agree": 3, "disagree": 0}, "on_each_pair's_order": {"agree": 2, "disagree": 0, "too_close_to_tell": 1}}, "HSE06 against r²SCAN": {"on_each_member's_sign": {"agree": 3, "disagree": 0}, "on_each_pair's_order": {"agree": 2, "disagree": 0, "too_close_to_tell": 1}, "mean_difference": 0.03, "mean_absolute_difference_as_percent_of_the_mean_size": 4.1, "mean_absolute_difference_in_changes_between_members_as_percent_of_their_mean_size": 5.0}, "PBEsol against r²SCAN": {"on_each_member's_sign": {"agree": 3, "disagree": 0}, "on_each_pair's_order": {"agree": 2, "disagree": 0, "too_close_to_tell": 1}, "mean_difference": -0.0467, "mean_absolute_difference_as_percent_of_the_mean_size": 6.4, "mean_absolute_difference_in_changes_between_members_as_percent_of_their_mean_size": 6.9}}}, {"quantity": "shift from free AlEt3's C bonded to 3 H and C, in eV", "methods_and_checks": ["Plane-wave PAW DFT in VASP 6.6.1, as the difference of total energies with and without a core hole, corrected on a surface for the hole's periodic images. Each functional takes the same structure, which r²SCAN+rVV10 in our DFT code relaxed, mostly from a learned potential's proposal. Each element's binding energies are tied to one measured line, so the functionals' agreement on their size shows little, and it's their changes between members that test them. The runs have a frozen core, and on our test molecules r²SCAN's 2p shifts of Al, Si, P and S were on average 6 to 7% larger than all-electron PySCF's, by up to 0.6 eV, and some metals' were off by as large a share or more. A small shift whose initial- and final-state parts nearly cancel can be off by a larger one. A member with unlike atoms of an element gives the sort that its note names. Unless the quantity names an element, that atom can be of another element from one member to the next, as the one that binds comes first. Outside metals each face has its own zero, its vacuum level, so a change of binding energy between faces includes that of their potentials, and spectra wouldn't show it as it stands. Members can differ in their site and coverage, and their own records have the known errors."], "members": [{"member": "bare monoclinic HfO₂(-111)", "note": "1s of C in AlEt3, bonded to 3 H and C; the mean of 1 at -1.03 and 2 at -0.64 in r²SCAN; counted from free AlEt3's C bonded to 3 H and C; its sort is unchecked against measurements", "r²SCAN": -0.77, "HSE06": -0.77, "PBEsol": -0.81}, {"member": "fluorinated monoclinic HfO₂(-111), with 18.3 F per nm²", "note": "1s of C in AlEt3, bonded to 3 H and C; only 1 of the 3 such atoms; counted from free AlEt3's C bonded to 3 H and C; its own record has a doubt; its sort is unchecked against measurements", "r²SCAN": 0.33, "HSE06": 0.37, "PBEsol": 0.23}, {"member": "hydroxylated monoclinic HfO₂(-111), with 2.3 terminal OH and 2.3 bridging OH per nm²", "note": "1s of C in AlEt3, bonded to 3 H and C; counted from free AlEt3's C bonded to 3 H and C; its sort is unchecked against measurements", "r²SCAN": -1.06, "HSE06": -1.05, "PBEsol": -1.07}], "agreement": {"margin": 0.1, "all methods": {"on_each_member's_sign": {"agree": 3, "disagree": 0}, "on_each_pair's_order": {"agree": 3, "disagree": 0}}, "HSE06 against r²SCAN": {"on_each_member's_sign": {"agree": 3, "disagree": 0}, "on_each_pair's_order": {"agree": 3, "disagree": 0}, "mean_difference": 0.0167, "mean_absolute_difference_as_percent_of_the_mean_size": 2.3, "mean_absolute_difference_in_changes_between_members_as_percent_of_their_mean_size": 2.9}, "PBEsol against r²SCAN": {"on_each_member's_sign": {"agree": 3, "disagree": 0}, "on_each_pair's_order": {"agree": 3, "disagree": 0}, "mean_difference": -0.05, "mean_absolute_difference_as_percent_of_the_mean_size": 6.9, "mean_absolute_difference_in_changes_between_members_as_percent_of_their_mean_size": 6.5}}}, {"quantity": "shift from the substrate's own line, of a surface atom that the species has changed, in eV", "methods_and_checks": ["Plane-wave PAW DFT in VASP 6.6.1, as the difference of total energies with and without a core hole, corrected on a surface for the hole's periodic images. Each functional takes the same structure, which r²SCAN+rVV10 in our DFT code relaxed, mostly from a learned potential's proposal. Each element's binding energies are tied to one measured line, so the functionals' agreement on their size shows little, and it's their changes between members that test them. The runs have a frozen core, and on our test molecules r²SCAN's 2p shifts of Al, Si, P and S were on average 6 to 7% larger than all-electron PySCF's, by up to 0.6 eV, and some metals' were off by as large a share or more. A small shift whose initial- and final-state parts nearly cancel can be off by a larger one. A member with unlike atoms of an element gives the sort that its note names. Unless the quantity names an element, that atom can be of another element from one member to the next, as the one that binds comes first. Outside metals each face has its own zero, its vacuum level, so a change of binding energy between faces includes that of their potentials, and spectra wouldn't show it as it stands. Members can differ in their site and coverage, and their own records have the known errors."], "members": [{"member": "bare monoclinic HfO₂(-111)", "note": "4f7/2 of surface Hf bonded to 6 O, and to C of the species; its sort is unchecked against measurements", "r²SCAN": 0.04, "HSE06": 0.06, "PBEsol": 0.02}, {"member": "fluorinated monoclinic HfO₂(-111), with 18.3 F per nm²", "note": "4f7/2 of surface Hf bonded to 3 O and 4 F, and to C of the species; its own record has a doubt; its sort is unchecked against measurements. Its energy was slow to settle, probably as electrons drifted into a level that the hole pulls down, so every functional's value may include some or all of that transfer.", "HSE06": 0.54, "PBEsol": 0.53}, {"member": "hydroxylated monoclinic HfO₂(-111), with 2.3 terminal OH and 2.3 bridging OH per nm²", "note": "4f7/2 of surface Hf bonded to 6 O, and to C of the species; its sort is unchecked against measurements", "r²SCAN": 0.03, "HSE06": 0.05, "PBEsol": 0.0}]}]}